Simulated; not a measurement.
{"formula": "TlAcF4", "space_group": "I4_1/amd", "property": "orbital make-up of the electronic states", "method": {"name": "r²SCAN, with Löwdin's projections of the states", "program": "our DFT code", "known_error": "In our tests on 61 crystals, our DFT code and VASP agreed within 0.05 eV on a centre and 1 point on a share nine times in ten, but another choice of orbitals often changes a share by 10 to 60% of itself, and typically moves a centre by 0.1 eV, or by 0.3 for an early metal's d and 0.7 for a metal's p."}, "notes": ["Our DFT code projects the states on free atoms' orbitals, made orthogonal by Löwdin's method, and our own script averages over energy, so counts and shares are approximate.", "A shell's centre is the mean energy of the middle 80% of its filled states, over all its element's atoms, and its marks are the means around their 10% and 90% points. Its count includes its share of the bonds, so a formally empty shell has one too.", "What a shell has below the lowest energy that is counted, as in the 2s bands of N, O and F, is left out, so its count can be short.", "Energies are from the valence-band top, and states are counted down to −12 eV, or −17 for Tl 6s. A shell may have gaps between its marks, so its centre is a mean and needn't be a level. Weight in a distant band can pull a mark far out, and the centre too.", "The shares of the highest filled and the lowest empty state are means over any states that are degenerate with them. Those within 0.3 eV can differ, since a flatter band nearby can outweigh that state.", "The rest of the states lies in shells that aren't named, such as most elements' outer s, or in no orbital, as between the atoms. Most metals' empty p shells aren't projected on, so their neighbours' counts and shares take in part of that weight.", "The d shell of Ac is wide enough to take in part of the neighbours' states, so its weight in the filled states can be too high.", "The f shell of Ac is empty in the free atom, so its count is mixed in from other states, and its weight in the filled states depends much on the projection.", "r²SCAN puts the empty f levels of Ac too low, so their share of the lowest empty states can be too high.", "These states are calculated without spin–orbit coupling, which would split Tl 6p.", "The remaining notes are on the crystal's structure and ground state.", "Without spin–orbit coupling, the gap in r²SCAN of a halide of Tl or Pb is typically about 10% too narrow.", "With spin–orbit coupling a gap in r²SCAN is usually too narrow, so it needn't be nearer the real one than the gap without."], "values": {"filled_shells": {"Tl 6s": {"electrons_per_atom": 1.8, "centre_eV": -1.61, "lower_mark_eV": -4.3, "upper_mark_eV": -0.1}, "Tl 6p": {"electrons_per_atom": 0.4, "centre_eV": -2.94, "lower_mark_eV": -3.8, "upper_mark_eV": -2.1}, "Ac 6d": {"electrons_per_atom": 0.8, "centre_eV": -3.36, "lower_mark_eV": -4.1, "upper_mark_eV": -2.5}, "Ac 5f": {"electrons_per_atom": 0.4, "centre_eV": -2.88, "lower_mark_eV": -4.2, "upper_mark_eV": -1.9}, "F 2p": {"electrons_per_atom": 5.5, "centre_eV": -2.63, "lower_mark_eV": -3.7, "upper_mark_eV": -1.8}}, "shares_within_0.3_eV_of_the_valence_band_top_percent": {"Tl 6s": 57, "F 2p": 39, "Ac 6d": 1, "Tl 6p": 1, "the rest": 1}, "shares_within_0.3_eV_of_the_conduction_band_bottom_percent": {"Tl 6p": 62, "Ac 6d": 11, "F 2p": 5, "Ac 5f": 3, "Tl 6s": 1, "the rest": 18}, "shares_of_the_highest_filled_state_percent": {"Tl 6s": 55, "F 2p": 43, "Ac 6d": 2, "the rest": 1}, "shares_of_the_lowest_empty_state_percent": {"Tl 6p": 61, "Ac 6d": 13, "F 2p": 5, "Ac 5f": 2, "the rest": 18}}, "structure": {"origin_choice": 2, "cell": {"a": 6.283, "c": 11.866}, "sites": [["Tl", "4a", 0, 0.75, 0.125], ["Ac", "4b", 0, 0.25, 0.375], ["F", "16f", 0.2896, 0, 0]], "relaxed_in": "r²SCAN", "starting_structure": "a calculated one from the Open Quantum Materials Database"}, "ground_state": {"method": "r²SCAN", "program": "our DFT code", "energy_above_hull_meV_per_atom": 61, "magnetic_order": "none"}, "run_times": {"this_property": ["Our DFT code, r²SCAN single point with density of states (12 atoms, 5×5×5 k-mesh, 10×10×10 k-mesh for the density of states): 10 s on 16 vCPUs (AMD EPYC)."]}}